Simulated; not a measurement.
{"formula": "Pd6CuSb", "space_group": "P4/mmm", "property": "Mössbauer parameters", "of": {"nucleus": "121Sb"}, "method": {"name": "r²SCAN", "program": "dft", "known_error": "In our tests its isomer shifts missed 16 measured ones by 0.5 mm/s on average, and its quadrupole couplings missed 83 measured ones of various elements, three of them Sb's, by 10% in the median."}, "notes": ["The parameters are for atoms at rest. Velocities are for the γ ray of 37.13 keV. The coupling is eQVzz, for the ground level's tabulated quadrupole moment Q of −543 mb (Stone, IAEA, INDC(NDS)-0833, 2021).", "The isomer shift is against InSb, from the density at the nucleus by a straight line that is fitted to the measured shifts of 16 sites. In our tests that line put InSb itself at +0.47 mm/s, and not at zero. How well it ranks similar crystals hasn't been tested.", "Spin–orbit coupling is left out, which can move the gradients at and beside Sb. In our tests it moved some heavy elements' by next to nothing, and Bi's in Bi₂Se₃ by over half."], "structure": {"cell": {"a": 4.022, "c": 7.507}, "sites": [["Pd", "1a", 0, 0, 0], ["Pd", "1b", 0, 0, 0.5], ["Pd", "4i", 0, 0.5, 0.2416], ["Cu", "1c", 0.5, 0.5, 0], ["Sb", "1d", 0.5, 0.5, 0.5]], "relaxed_in": "r²SCAN", "starting_structure": "a calculated one from the Alexandria database"}, "values": {"sites": {"Sb": {"isomer_shift_mm_per_s": 0.91, "quadrupole_coupling_mm_per_s": 0.96, "Vzz_1e21_V_per_m2": -2.2, "asymmetry": 0, "Vzz_axis": "along c"}}}, "ground_state": {"method": "r²SCAN", "program": "dft", "energy_above_hull_meV_per_atom": 50, "magnetic_order": "none"}, "notes_on_the_results": {"notes": ["By Löwdin's projections, Sb's valence shell holds 1.59 s and 3.12 p electrons, of which the p orbital along the axis of Vzz holds 1.05 electrons, and the two across it 1.03 each on average. These counts move charge from anions to cations, so they compare only between sites with like neighbours, and to about 0.03 electron. In our tests an imbalance of under 0.2 electron followed the gradient poorly. In a few test crystals an s electron was worth about −19 mm/s of shift, and a p electron +1.", "The remaining notes are on the crystal's structure and ground state.", "Another structure of this formula, one from Alexandria in space group C2/m, lies 32 meV per atom below the crystal."]}, "run_times": {"this_property": ["r²SCAN single point with electric field gradients (8 atoms, 3,150 k-points): 10 s on 16 vCPUs (AMD EPYC).", "r²SCAN single point with electric field gradients (8 atoms, 1,452 k-points): 51 s on 4 vCPUs (Intel Xeon).", "r²SCAN single point (8 atoms, 720 k-points): 40 s on 4 vCPUs (Intel Xeon).", "Together these used 8.7 vCPU-minutes."]}}